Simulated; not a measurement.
{"formula": "Cs2Pu2O7", "space_group": "C2/m", "property": "Bader charges", "method": {"name": "r²SCAN+U (U = 1 eV on Pu), with Bader's analysis of the density", "program": "our DFT code", "known_error": "In our tests on over 100 crystals, our DFT code's and VASP's mean charges of an element differed by 0.01 e in the median, and by about 0.3 e at most, in perchlorates, where our DFT code's match a calculation with all the electrons."}, "notes": ["Sites are numbered by element in the order of the structure's list, and are given only where an element's atoms differ by 0.05 e or more.", "A Bader charge is not an oxidation state: in a salt it's usually smaller, and in an alloy it also counts how the atoms share the space.", "Our own script averages the atoms' charges, and gives any maximum of the density on a bond between two like atoms of a non-metal or metalloid to those atoms.", "The values leave out spin–orbit coupling.", "The remaining notes are on the crystal's structure and ground state.", "With spin–orbit coupling a gap in r²SCAN+U is usually too narrow, so it needn't be nearer the real one than the gap without.", "r²SCAN+U can choose the wrong magnetic order, or give one to a crystal that really has none."], "caution": "The crystal's structure or ground state is in some doubt; see the notes after the results.", "values": {"mean_charges_e": {"Cs": 0.9, "Pu": 2.7, "O": -1.03}, "charges_of_unlike_sites_e": {"O1": -1.19, "O2": -0.91, "O3": -0.92, "O4": -1.17}, "mean_basin_volumes_Å3": {"Cs": 34.2, "Pu": 14.5, "O": 16.1}}, "structure": {"cell": {"a": 14.324, "b": 4.4, "c": 7.353, "beta": 114.25}, "sites": [["Cs", "4i", 0.4057, 0, 0.6135], ["Pu", "4i", 0.1505, 0, 0.992], ["O", "2a", 0, 0, 0], ["O", "4i", 0.0926, 0, 0.7221], ["O", "4i", 0.2059, 0, 0.2615], ["O", "4i", 0.3127, 0, 0.0033]], "relaxed_in": "r²SCAN+U (U = 1 eV on Pu)", "starting_structure": "a guess, made by putting other elements into another crystal's structure, and relaxing or resizing it with learned potentials"}, "ground_state": {"method": "r²SCAN+U", "program": "our DFT code", "energy_above_hull_meV_per_atom": 0, "magnetic_order": "antiferromagnetic"}, "notes_on_the_results": {"notes": ["The remaining notes are on the crystal's structure and ground state.", "The ground state's moments on plutonium are the spins alone, without the orbital moments that spin–orbit coupling brings. The real moments on plutonium, and their order, may be quite different, or they may vanish.", "An order of the f orbitals strains the crystal by up to 0.4% and shifts atoms by up to 0.03 Å, which is averaged out in the structure that is given."]}, "run_times": {"this_property": ["Our DFT code, r²SCAN+U single point with Bader charges (22 atoms, 120 k-points, spin-polarised): 70 s on 16 vCPUs (AMD EPYC)."]}}